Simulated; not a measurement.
{"material": "amorphous Hf₀.₈Pr₀.₂O₁.₉ on GaN", "family": "amorphous insulators on GaN and silicon carbide", "design": {"channel": "GaN", "host": "Hf", "guest": "Pr", "share": 0.2, "nitrogen": 0}, "what": "one cell of amorphous Hf₀.₈Pr₀.₂O₁.₉", "formula": "Hf24Pr6O57", "method": "Quenched from the melt with the learned potential PET-MAD, which also gave the vibrations, and relaxed with its cell in r²SCAN (our DFT code). The gap with vibrations is from one snapshot, so its difference from the gap at rest is noisy. A gap is at Γ. It passes over one filled level for every 20 anions, and up to as many empty ones that are spread over fewer than ten atoms. The optical permittivity is from r²SCAN in VASP.", "check_against_measurements": {"summary": "Barriers for holes were compared with 18 photoemission values from three groups, mostly of simple oxides on GaN. A change of insulator within one group's values was 0.63 eV off, against 1.03 eV for predicting no change, but among the metal oxides alone it was hardly better than predicting no change. Barriers for electrons failed the same check (1.6 eV off, no better than no change), and oxynitrides, the interface's own dipole and the other properties are unchecked.", "properties": {"barrier for holes": {"bar": "missed, with an error in a change of 0.63 eV, where 0.5 was allowed and predicting no change gives 1.03", "least_change_taken_as_resolved": "0.65 eV"}}, "failed": {"barrier for electrons": "an error in a change of 1.63 eV, against a bar of 0.50 and 1.60 for predicting no change"}}, "known_limit": "Against 12 measured cases on GaN and SiC, ten of this method's conduction edges were within about 0.8 eV, as often high as low. MgO's was about 3 eV too low, and that of an oxide of Al and Ti 1.5 eV too high. So a change in the barrier for electrons between insulators was no better than predicting none. Where our DFT code holds a lanthanide's 4f shell in the core, it uses pslibrary's PAW files with an added f projector. That projector was set by agreement with VASP, so a repeat in VASP isn't wholly independent.", "caveats": ["The learned potential treated Pr as La. DFT has Pr with its 4f shell in the core, so the edges leave out any 4f levels.", "By our own rule, a cell is partly crystallised if its cations' strongest Bragg peak is over half a perfect crystal's. Glassy ones have 0.15 to 0.4 of it, and some lie between.", "The hybrid's gaps of these glasses can miss those of real films by about 2 eV either way. Silica's is 9.9 eV against a measured 8.9 (Afanas'ev and Stesmans, 2000), and MgO's barriers on GaN are 2.3 eV for holes and 0.1 for electrons, against a measured 1.2 and 2.8 (Supardan and colleagues, 2019)."], "quench_ps": 14.4, "partly_crystallised": false, "density_g_cm3": 8.658, "optical_permittivity_zz": 4.136, "gap_ev": {"r2scan": 4.677, "hse06": 5.737, "dielectric_dependent_pbe0": 6.423, "dielectric_dependent_pbe0_with_vibrations": 6.036}, "cations": {"Hf": {"anions_around": 6.333, "median_bond_angstrom": 2.11}, "Pr": {"anions_around": 8.0, "median_bond_angstrom": 2.519}}, "largest_force_left_ev_angstrom": 0.05, "structure_from_learned_potential": {"lattice_angstrom": [[10.547, 0.0, 0.0], [0.0, 10.547, 0.0], [0.0, 0.0, 10.547]], "sites_fractional": [["O", 0.2794, 0.2257, 0.9878], ["Hf", 0.3273, 0.5025, 0.1809], ["O", 0.2827, 0.5058, 0.9949], ["O", 0.6759, 0.6681, 0.2883], ["Hf", 0.3256, 0.0861, 0.6911], ["O", 0.9738, 0.8365, 0.9916], ["O", 0.8231, 0.6973, 0.531], ["O", 0.7203, 0.1831, 0.5845], ["Hf", 0.0992, 0.1986, 0.0533], ["O", 0.5294, 0.1808, 0.0893], ["Hf", 0.4282, 0.7917, 0.5967], ["Hf", 0.8226, 0.677, 0.0158], ["O", 0.3369, 0.1414, 0.2361], ["O", 0.395, 0.6757, 0.1773], ["Pr", 0.1002, 0.913, 0.5129], ["Hf", 0.381, 0.9999, 0.3592], ["O", 0.2115, 0.7742, 0.9168], ["Hf", 0.3958, 0.0489, 0.0517], ["O", 0.1489, 0.3543, 0.1716], ["O", 0.5152, 0.3989, 0.9125], ["O", 0.0344, 0.6228, 0.7073], ["O", 0.2751, 0.8789, 0.6576], ["Hf", 0.6405, 0.0172, 0.517], ["O", 0.6309, 0.4199, 0.4507], ["O", 0.0404, 0.1485, 0.2248], ["Pr", 0.1397, 0.7934, 0.1748], ["Hf", 0.8444, 0.756, 0.7094], ["O", 0.8014, 0.4905, 0.1003], ["O", 0.5204, 0.888, 0.9906], ["O", 0.3595, 0.3732, 0.3343], ["O", 0.9317, 0.675, 0.1837], ["Hf", 0.5905, 0.9376, 0.8218], ["Hf", 0.8427, 0.7672, 0.3361], ["O", 0.7089, 0.2799, 0.2563], ["Hf", 0.8827, 0.0787, 0.3062], ["O", 0.5352, 0.4424, 0.1905], ["O", 0.0143, 0.5767, 0.9679], ["Hf", 0.7242, 0.3717, 0.6094], ["O", 0.4218, 0.0557, 0.8599], ["O", 0.9843, 0.8847, 0.7252], ["O", 0.528, 0.1333, 0.4085], ["O", 0.4572, 0.9306, 0.2002], ["O", 0.1995, 0.0025, 0.0397], ["Hf", 0.3338, 0.3583, 0.8695], ["O", 0.7583, 0.9452, 0.3864], ["O", 0.5026, 0.996, 0.6533], ["O", 0.1589, 0.4462, 0.4996], ["O", 0.7567, 0.8247, 0.8798], ["Pr", 0.7143, 0.2798, 0.0125], ["O", 0.8074, 0.315, 0.7978], ["Hf", 0.5464, 0.5754, 0.8419], ["Hf", 0.1835, 0.6045, 0.849], ["O", 0.801, 0.097, 0.1343], ["O", 0.2358, 0.8833, 0.3502], ["O", 0.1476, 0.0767, 0.7524], ["O", 0.5993, 0.4854, 0.6875], ["O", 0.915, 0.472, 0.3394], ["O", 0.3594, 0.5571, 0.7716], ["Hf", 0.5104, 0.2592, 0.2623], ["Hf", 0.1092, 0.9294, 0.8783], ["O", 0.272, 0.0929, 0.5014], ["O", 0.7525, 0.8317, 0.1303], ["Pr", 0.1619, 0.2569, 0.3805], ["Hf", 0.5558, 0.77, 0.148], ["Hf", 0.9482, 0.4481, 0.8213], ["Hf", 0.0089, 0.5523, 0.5048], ["O", 0.807, 0.594, 0.8272], ["Hf", 0.003, 0.4841, 0.1523], ["O", 0.3589, 0.2746, 0.6975], ["O", 0.968, 0.3346, 0.001], ["O", 0.5096, 0.8788, 0.4484], ["Pr", 0.3981, 0.4517, 0.5446], ["O", 0.7191, 0.0712, 0.8821], ["Pr", 0.8953, 0.1119, 0.7123], ["O", 0.5424, 0.7531, 0.7462], ["O", 0.0276, 0.7207, 0.4171], ["O", 0.1386, 0.4086, 0.8098], ["O", 0.3701, 0.6491, 0.5038], ["Hf", 0.7084, 0.4737, 0.2801], ["Hf", 0.8288, 0.9664, 0.0064], ["O", 0.9739, 0.1119, 0.4793], ["O", 0.9795, 0.0778, 0.9362], ["O", 0.9677, 0.9142, 0.2815], ["O", 0.742, 0.9264, 0.6598], ["O", 0.6204, 0.6475, 0.0059], ["O", 0.9034, 0.4291, 0.615], ["O", 0.1593, 0.5822, 0.2224]]}, "structure_after_r2scan": {"lattice_angstrom": [[10.222, 0.202, -0.239], [0.202, 10.686, 0.066], [-0.239, 0.066, 10.617]], "sites_fractional": [["O", 0.28, 0.2251, 0.981], ["Hf", 0.3328, 0.5, 0.1807], ["O", 0.2857, 0.499, 0.9962], ["O", 0.6773, 0.6642, 0.2832], ["Hf", 0.3184, 0.0922, 0.6876], ["O", 0.9901, 0.8383, 0.9991], ["O", 0.8237, 0.7038, 0.5298], ["O", 0.717, 0.1798, 0.5838], ["Hf", 0.1048, 0.1947, 0.06], ["O", 0.5339, 0.1827, 0.0946], ["Hf", 0.4228, 0.7965, 0.5924], ["Hf", 0.8172, 0.6744, 0.0155], ["O", 0.3321, 0.1477, 0.2305], ["O", 0.3892, 0.6756, 0.177], ["Pr", 0.091, 0.9226, 0.5099], ["Hf", 0.3762, 0.0041, 0.353], ["O", 0.2238, 0.7695, 0.9166], ["Hf", 0.4028, 0.0526, 0.049], ["O", 0.1569, 0.3519, 0.1707], ["O", 0.5292, 0.3961, 0.9092], ["O", 0.0262, 0.6256, 0.7116], ["O", 0.2703, 0.8868, 0.6598], ["Hf", 0.6411, 0.0145, 0.52], ["O", 0.6283, 0.4202, 0.4435], ["O", 0.0287, 0.1621, 0.2279], ["Pr", 0.1419, 0.7893, 0.1856], ["Hf", 0.8474, 0.7522, 0.7093], ["O", 0.7996, 0.4832, 0.1026], ["O", 0.5208, 0.8907, 0.9898], ["O", 0.3642, 0.3733, 0.3375], ["O", 0.9316, 0.672, 0.182], ["Hf", 0.5885, 0.9352, 0.8207], ["Hf", 0.843, 0.7777, 0.3266], ["O", 0.7281, 0.2678, 0.2744], ["Hf", 0.8679, 0.0975, 0.3054], ["O", 0.5404, 0.4343, 0.1866], ["O", 0.0089, 0.5745, 0.9679], ["Hf", 0.7249, 0.3646, 0.6057], ["O", 0.4195, 0.0567, 0.8569], ["O", 0.9897, 0.8802, 0.7285], ["O", 0.5248, 0.1316, 0.4082], ["O", 0.4557, 0.9295, 0.2002], ["O", 0.2071, 0.0019, 0.0443], ["Hf", 0.3388, 0.3561, 0.8673], ["O", 0.7595, 0.9521, 0.3869], ["O", 0.4984, 0.9995, 0.6517], ["O", 0.1594, 0.4469, 0.5063], ["O", 0.764, 0.8215, 0.8837], ["Pr", 0.7178, 0.2776, 0.0087], ["O", 0.81, 0.3102, 0.7933], ["Hf", 0.5576, 0.571, 0.8344], ["Hf", 0.1849, 0.6051, 0.8523], ["O", 0.7915, 0.0945, 0.1275], ["O", 0.237, 0.8849, 0.3582], ["O", 0.1389, 0.0797, 0.7519], ["O", 0.5931, 0.4747, 0.6794], ["O", 0.9217, 0.4696, 0.3416], ["O", 0.3597, 0.5536, 0.7747], ["Hf", 0.5156, 0.257, 0.2659], ["Hf", 0.1183, 0.9277, 0.8816], ["O", 0.2668, 0.0961, 0.4963], ["O", 0.7504, 0.83, 0.1309], ["Pr", 0.1574, 0.2648, 0.3817], ["Hf", 0.55, 0.7684, 0.1443], ["Hf", 0.9468, 0.4449, 0.8211], ["Hf", 0.0051, 0.5573, 0.5057], ["O", 0.7896, 0.5891, 0.8254], ["Hf", 0.0065, 0.4824, 0.1499], ["O", 0.3559, 0.2769, 0.6954], ["O", 0.9703, 0.3328, 0.997], ["O", 0.5101, 0.8809, 0.4509], ["Pr", 0.3955, 0.4541, 0.5444], ["O", 0.7175, 0.0664, 0.8799], ["Pr", 0.8939, 0.1041, 0.7206], ["O", 0.5447, 0.7512, 0.7431], ["O", 0.0276, 0.7239, 0.4145], ["O", 0.1404, 0.4122, 0.8085], ["O", 0.3587, 0.6547, 0.5107], ["Hf", 0.714, 0.4732, 0.2818], ["Hf", 0.8344, 0.9628, 0.0115], ["O", 0.971, 0.1177, 0.4797], ["O", 0.9803, 0.0766, 0.9411], ["O", 0.963, 0.9227, 0.2728], ["O", 0.7442, 0.9243, 0.6649], ["O", 0.6141, 0.6484, 0.0041], ["O", 0.9001, 0.4363, 0.6147], ["O", 0.1618, 0.5768, 0.2261]]}, "run_times": ["r²SCAN and HSE06 on the channel's crystal in our DFT code (4 atoms): 11 s on 16 vCPUs (Intel Xeon).", "melt, quench and vibrations of the glass with PET-MAD, 6 runs (87 atoms): 1,270 to 1,957 s each on 4 vCPUs (AMD EPYC).", "r²SCAN relaxation of the glass in our DFT code, 6 runs (87 atoms): 166 to 411 s each on 16 vCPUs (AMD EPYC, Intel Xeon).", "levels of the glass in our DFT code, once with HSE06 and twice with dielectric-dependent PBE0, 6 runs (87 atoms): 377 to 955 s each on 16 vCPUs (AMD EPYC, Intel Xeon).", "melt and quench of the insulator on the channel with PET-MAD, 10 runs (293 atoms): 583 to 1,650 s each on 16 vCPUs (AMD EPYC, Intel Xeon).", "r²SCAN relaxation of the stack in our DFT code, 10 runs (383 atoms): 547 to 2,046 s each on 16 vCPUs (AMD EPYC, Intel Xeon)."]}